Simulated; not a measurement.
{"material": "amorphous Ho₀.₇Al₀.₃O₁.₅ on GaN", "family": "amorphous insulators on GaN and silicon carbide", "design": {"channel": "GaN", "host": "Ho", "guest": "Al", "share": 0.3, "nitrogen": 0}, "what": "one periodic stack of amorphous Ho₀.₇Al₀.₃O₁.₅ and GaN(0001), with two interfaces", "formula": "Al13Ga120Ho31H18N120O75", "method": "Quenched from the melt with the learned potential PET-MAD, and partly relaxed in r²SCAN (our DFT code) with the channel's inner planes held. The barriers use this stack's line-up, HSE06 edges for the channel, and dielectric-dependent PBE0 edges for the vibrating glass. The channel is two mirrored halves, whose backs are capped with hydrogen and face each other across a gap.", "check_against_measurements": {"summary": "Barriers for holes were compared with 18 photoemission values from three groups, mostly of simple oxides on GaN. A change of insulator within one group's values was 0.63 eV off, against 1.03 eV for predicting no change, but among the metal oxides alone it was hardly better than predicting no change. Barriers for electrons failed the same check (1.6 eV off, no better than no change), and oxynitrides, the interface's own dipole and the other properties are unchecked.", "properties": {"barrier for holes": {"bar": "missed, with an error in a change of 0.63 eV, where 0.5 was allowed and predicting no change gives 1.03", "least_change_taken_as_resolved": "0.65 eV"}}, "failed": {"barrier for electrons": "an error in a change of 1.63 eV, against a bar of 0.50 and 1.60 for predicting no change"}}, "known_limit": "Against 12 measured cases on GaN and SiC, ten of this method's conduction edges were within about 0.8 eV, as often high as low. MgO's was about 3 eV too low, and that of an oxide of Al and Ti 1.5 eV too high. So a change in the barrier for electrons between insulators was no better than predicting none. Where our DFT code holds a lanthanide's 4f shell in the core, it uses pslibrary's PAW files with an added f projector. That projector was set by agreement with VASP, so a repeat in VASP isn't wholly independent.", "caveats": ["The learned potential treated Ho as Y. DFT has Ho with its 4f shell in the core, so the edges leave out any 4f levels.", "By our own rule, a cell is partly crystallised if its cations' strongest Bragg peak is over half a perfect crystal's. Glassy ones have 0.15 to 0.4 of it, and some lie between.", "The hybrid's gaps of these glasses can miss those of real films by about 2 eV either way. Silica's is 9.9 eV against a measured 8.9 (Afanas'ev and Stesmans, 2000), and MgO's barriers on GaN are 2.3 eV for holes and 0.1 for electrons, against a measured 1.2 and 2.8 (Supardan and colleagues, 2019)."], "quench_ps": 13.8, "partly_crystallised": false, "strongest_bragg_peak_of_the_cations": 0.373, "barriers_ev": {"electrons": 1.495, "holes": 1.413}, "r2scan_gap_at_one_k_point_ev": 2.283, "largest_force_left_ev_angstrom": 0.092, "structure_from_learned_potential": {"lattice_angstrom": [[9.567, 5.524, 0.0], [-9.567, 5.524, 0.0], [0.0, 0.0, 47.308]], "sites_fractional": [["Ga", 0.9998, 0.5055, 0.5931], ["Ga", 0.1695, 0.8519, 0.5916], ["Ga", 0.0029, 0.0001, 0.5873], ["Ga", 0.1623, 0.3353, 0.5945], ["Ga", 0.3296, 0.6683, 0.5921], ["Ga", 0.3186, 0.1519, 0.5912], ["Ga", 0.4919, 0.4978, 0.5966], ["Ga", 0.6589, 0.8325, 0.5959], ["Ga", 0.4969, 0.0012, 0.5933], ["Ga", 0.6671, 0.3374, 0.5952], ["Ga", 0.8274, 0.6668, 0.5947], ["Ga", 0.834, 0.1671, 0.5925], ["N", 0.1642, 0.6771, 0.5799], ["N", 0.3387, 0.0016, 0.5764], ["N", 0.1636, 0.1717, 0.5783], ["N", 0.3286, 0.4988, 0.5799], ["N", 0.4985, 0.8361, 0.5796], ["N", 0.492, 0.3272, 0.5824], ["N", 0.661, 0.6659, 0.581], ["N", 0.8313, 0.9958, 0.58], ["N", 0.6659, 0.1689, 0.5805], ["N", 0.8304, 0.5029, 0.58], ["N", 0.9937, 0.8295, 0.5789], ["N", 0.9981, 0.3367, 0.5795], ["Ga", 0.1665, 0.6679, 0.5384], ["Ga", 0.3347, 0.9999, 0.5365], ["Ga", 0.1674, 0.169, 0.5371], ["Ga", 0.3334, 0.4995, 0.5388], ["Ga", 0.5002, 0.8339, 0.5386], ["Ga", 0.4999, 0.3335, 0.5396], ["Ga", 0.6656, 0.6666, 0.5395], ["Ga", 0.8312, 0.9987, 0.538], ["Ga", 0.666, 0.1673, 0.5389], ["Ga", 0.8328, 0.5003, 0.5388], ["Ga", 0.9986, 0.8308, 0.5373], ["Ga", 0.0002, 0.334, 0.5384], ["N", 0.0, 0.5, 0.5247], ["N", 0.1667, 0.8333, 0.5247], ["N", 0.0, 0.0, 0.5247], ["N", 0.1667, 0.3333, 0.5247], ["N", 0.3333, 0.6667, 0.5247], ["N", 0.3333, 0.1667, 0.5247], ["N", 0.5, 0.5, 0.5247], ["N", 0.6667, 0.8333, 0.5247], ["N", 0.5, 0.0, 0.5247], ["N", 0.6667, 0.3333, 0.5247], ["N", 0.8333, 0.6667, 0.5247], ["N", 0.8333, 0.1667, 0.5247], ["Ga", 0.0, 0.5, 0.4833], ["Ga", 0.1667, 0.8333, 0.4833], ["Ga", 0.0, 0.0, 0.4833], ["Ga", 0.1667, 0.3333, 0.4833], ["Ga", 0.3333, 0.6667, 0.4833], ["Ga", 0.3333, 0.1667, 0.4833], ["Ga", 0.5, 0.5, 0.4833], ["Ga", 0.6667, 0.8333, 0.4833], ["Ga", 0.5, 0.0, 0.4833], ["Ga", 0.6667, 0.3333, 0.4833], ["Ga", 0.8333, 0.6667, 0.4833], ["Ga", 0.8333, 0.1667, 0.4833], ["N", 0.1667, 0.6667, 0.4697], ["N", 0.3333, 1.0, 0.4697], ["N", 0.1667, 0.1667, 0.4697], ["N", 0.3333, 0.5, 0.4697], ["N", 0.5, 0.8333, 0.4697], ["N", 0.5, 0.3333, 0.4697], ["N", 0.6667, 0.6667, 0.4697], ["N", 0.8333, 1.0, 0.4697], ["N", 0.6667, 0.1667, 0.4697], ["N", 0.8333, 0.5, 0.4697], ["N", 0.0, 0.8333, 0.4697], ["N", 1.0, 0.3333, 0.4697], ["Ga", 0.1667, 0.6667, 0.4284], ["Ga", 0.3333, 1.0, 0.4284], ["Ga", 0.1667, 0.1667, 0.4284], ["Ga", 0.3333, 0.5, 0.4284], ["Ga", 0.5, 0.8333, 0.4284], ["Ga", 0.5, 0.3333, 0.4284], ["Ga", 0.6667, 0.6667, 0.4284], ["Ga", 0.8333, 1.0, 0.4284], ["Ga", 0.6667, 0.1667, 0.4284], ["Ga", 0.8333, 0.5, 0.4284], ["Ga", 0.0, 0.8333, 0.4284], ["Ga", 1.0, 0.3333, 0.4284], ["N", 0.0, 0.5, 0.4149], ["N", 0.1667, 0.8333, 0.4149], ["N", 0.0, 0.0, 0.4149], ["N", 0.1667, 0.3333, 0.4149], ["N", 0.3333, 0.6667, 0.4149], ["N", 0.3333, 0.1667, 0.4149], ["N", 0.5, 0.5, 0.4149], ["N", 0.6667, 0.8333, 0.4149], ["N", 0.5, 0.0, 0.4149], ["N", 0.6667, 0.3333, 0.4149], ["N", 0.8333, 0.6667, 0.4149], ["N", 0.8333, 0.1667, 0.4149], ["Ga", 0.0, 0.5, 0.3735], ["Ga", 0.1667, 0.8333, 0.3735], ["Ga", 0.0, 0.0, 0.3735], ["Ga", 0.1667, 0.3333, 0.3735], ["Ga", 0.3333, 0.6667, 0.3735], ["Ga", 0.3333, 0.1667, 0.3735], ["Ga", 0.5, 0.5, 0.3735], ["Ga", 0.6667, 0.8333, 0.3735], ["Ga", 0.5, 0.0, 0.3735], ["Ga", 0.6667, 0.3333, 0.3735], ["Ga", 0.8333, 0.6667, 0.3735], ["Ga", 0.8333, 0.1667, 0.3735], ["N", 0.1667, 0.6667, 0.36], ["N", 0.3333, 1.0, 0.36], ["N", 0.1667, 0.1667, 0.36], ["N", 0.3333, 0.5, 0.36], ["N", 0.5, 0.8333, 0.36], ["N", 0.5, 0.3333, 0.36], ["N", 0.6667, 0.6667, 0.36], ["N", 0.8333, 1.0, 0.36], ["N", 0.6667, 0.1667, 0.36], ["N", 0.8333, 0.5, 0.36], ["N", 0.0, 0.8333, 0.36], ["N", 1.0, 0.3333, 0.36], ["H", 0.3333, 1.0, 0.3384], ["H", 0.1667, 0.1667, 0.3384], ["H", 0.3333, 0.5, 0.3384], ["H", 0.5, 0.8333, 0.3384], ["H", 0.6667, 0.6667, 0.3384], ["H", 0.6667, 0.1667, 0.3384], ["H", 0.8333, 0.5, 0.3384], ["H", 0.0, 0.8333, 0.3384], ["H", 1.0, 0.3333, 0.3384], ["Ga", 0.0027, 0.5008, 0.0007], ["Ga", 0.1747, 0.8363, 0.9996], ["Ga", 0.0116, 0.0102, 0.0025], ["Ga", 0.1763, 0.3352, 0.0], ["Ga", 0.3346, 0.6667, 0.9973], ["Ga", 0.3413, 0.1722, 0.0003], ["Ga", 0.505, 0.5058, 0.9996], ["Ga", 0.6735, 0.8373, 0.9977], ["Ga", 0.5089, 0.0035, 0.0007], ["Ga", 0.6746, 0.3389, 0.9976], ["Ga", 0.8392, 0.6713, 0.0006], ["Ga", 0.8397, 0.169, 0.008], ["N", 0.1695, 0.6671, 0.0133], ["N", 0.3411, 0.0041, 0.0134], ["N", 0.1777, 0.1727, 0.0155], ["N", 0.3382, 0.5047, 0.0135], ["N", 0.504, 0.8329, 0.0121], ["N", 0.5091, 0.3384, 0.0125], ["N", 0.6718, 0.6727, 0.0135], ["N", 0.8384, 0.0015, 0.0147], ["N", 0.6744, 0.1741, 0.014], ["N", 0.8371, 0.5025, 0.0136], ["N", 0.0084, 0.8389, 0.0134], ["N", 0.0079, 0.3357, 0.0137], ["Ga", 0.168, 0.6672, 0.0545], ["Ga", 0.3337, 0.0005, 0.0547], ["Ga", 0.1687, 0.168, 0.0557], ["Ga", 0.3345, 0.5014, 0.0544], ["Ga", 0.5001, 0.832, 0.0539], ["Ga", 0.5014, 0.3344, 0.0542], ["Ga", 0.667, 0.6674, 0.0545], ["Ga", 0.8331, 0.9976, 0.056], ["Ga", 0.6657, 0.1681, 0.0557], ["Ga", 0.8332, 0.5, 0.0547], ["Ga", 0.0014, 0.8334, 0.0548], ["Ga", 0.0033, 0.3357, 0.0558], ["N", 0.0, 0.5, 0.0684], ["N", 0.1667, 0.8333, 0.0684], ["N", 0.0, 0.0, 0.0684], ["N", 0.1667, 0.3333, 0.0684], ["N", 0.3333, 0.6667, 0.0684], ["N", 0.3333, 0.1667, 0.0684], ["N", 0.5, 0.5, 0.0684], ["N", 0.6667, 0.8333, 0.0684], ["N", 0.5, 0.0, 0.0684], ["N", 0.6667, 0.3333, 0.0684], ["N", 0.8333, 0.6667, 0.0684], ["N", 0.8333, 0.1667, 0.0684], ["Ga", 0.0, 0.5, 0.1098], ["Ga", 0.1667, 0.8333, 0.1098], ["Ga", 0.0, 0.0, 0.1098], ["Ga", 0.1667, 0.3333, 0.1098], ["Ga", 0.3333, 0.6667, 0.1098], ["Ga", 0.3333, 0.1667, 0.1098], ["Ga", 0.5, 0.5, 0.1098], ["Ga", 0.6667, 0.8333, 0.1098], ["Ga", 0.5, 0.0, 0.1098], ["Ga", 0.6667, 0.3333, 0.1098], ["Ga", 0.8333, 0.6667, 0.1098], ["Ga", 0.8333, 0.1667, 0.1098], ["N", 0.1667, 0.6667, 0.1233], ["N", 0.3333, 1.0, 0.1233], ["N", 0.1667, 0.1667, 0.1233], ["N", 0.3333, 0.5, 0.1233], ["N", 0.5, 0.8333, 0.1233], ["N", 0.5, 0.3333, 0.1233], ["N", 0.6667, 0.6667, 0.1233], ["N", 0.8333, 1.0, 0.1233], ["N", 0.6667, 0.1667, 0.1233], ["N", 0.8333, 0.5, 0.1233], ["N", 0.0, 0.8333, 0.1233], ["N", 1.0, 0.3333, 0.1233], ["Ga", 0.1667, 0.6667, 0.1647], ["Ga", 0.3333, 1.0, 0.1647], ["Ga", 0.1667, 0.1667, 0.1647], ["Ga", 0.3333, 0.5, 0.1647], ["Ga", 0.5, 0.8333, 0.1647], ["Ga", 0.5, 0.3333, 0.1647], ["Ga", 0.6667, 0.6667, 0.1647], ["Ga", 0.8333, 1.0, 0.1647], ["Ga", 0.6667, 0.1667, 0.1647], ["Ga", 0.8333, 0.5, 0.1647], ["Ga", 0.0, 0.8333, 0.1647], ["Ga", 1.0, 0.3333, 0.1647], ["N", 0.0, 0.5, 0.1782], ["N", 0.1667, 0.8333, 0.1782], ["N", 0.0, 0.0, 0.1782], ["N", 0.1667, 0.3333, 0.1782], ["N", 0.3333, 0.6667, 0.1782], ["N", 0.3333, 0.1667, 0.1782], ["N", 0.5, 0.5, 0.1782], ["N", 0.6667, 0.8333, 0.1782], ["N", 0.5, 0.0, 0.1782], ["N", 0.6667, 0.3333, 0.1782], ["N", 0.8333, 0.6667, 0.1782], ["N", 0.8333, 0.1667, 0.1782], ["Ga", 0.0, 0.5, 0.2196], ["Ga", 0.1667, 0.8333, 0.2196], ["Ga", 0.0, 0.0, 0.2196], ["Ga", 0.1667, 0.3333, 0.2196], ["Ga", 0.3333, 0.6667, 0.2196], ["Ga", 0.3333, 0.1667, 0.2196], ["Ga", 0.5, 0.5, 0.2196], ["Ga", 0.6667, 0.8333, 0.2196], ["Ga", 0.5, 0.0, 0.2196], ["Ga", 0.6667, 0.3333, 0.2196], ["Ga", 0.8333, 0.6667, 0.2196], ["Ga", 0.8333, 0.1667, 0.2196], ["N", 0.1667, 0.6667, 0.2331], ["N", 0.3333, 1.0, 0.2331], ["N", 0.1667, 0.1667, 0.2331], ["N", 0.3333, 0.5, 0.2331], ["N", 0.5, 0.8333, 0.2331], ["N", 0.5, 0.3333, 0.2331], ["N", 0.6667, 0.6667, 0.2331], ["N", 0.8333, 1.0, 0.2331], ["N", 0.6667, 0.1667, 0.2331], ["N", 0.8333, 0.5, 0.2331], ["N", 0.0, 0.8333, 0.2331], ["N", 1.0, 0.3333, 0.2331], ["H", 0.3333, 1.0, 0.2547], ["H", 0.1667, 0.1667, 0.2547], ["H", 0.3333, 0.5, 0.2547], ["H", 0.5, 0.8333, 0.2547], ["H", 0.6667, 0.6667, 0.2547], ["H", 0.6667, 0.1667, 0.2547], ["H", 0.8333, 0.5, 0.2547], ["H", 0.0, 0.8333, 0.2547], ["H", 1.0, 0.3333, 0.2547], ["O", 0.0953, 0.8739, 0.8047], ["Ho", 0.3006, 0.0408, 0.6603], ["Ho", 0.414, 0.5944, 0.7241], ["Ho", 0.8699, 0.233, 0.8281], ["Ho", 0.4388, 0.8134, 0.6612], ["O", 0.8231, 0.1352, 0.6304], ["O", 0.6387, 0.3463, 0.7317], ["O", 0.744, 0.7711, 0.8552], ["Ho", 0.1225, 0.4627, 0.7752], ["O", 0.5312, 0.1204, 0.7725], ["O", 0.1386, 0.31, 0.6331], ["Ho", 0.5177, 0.0782, 0.7254], ["O", 0.3313, 0.0609, 0.8766], ["O", 0.6968, 0.3532, 0.958], ["Ho", 0.0152, 0.9728, 0.7203], ["Al", 0.3727, 0.7366, 0.8176], ["Ho", 0.3666, 0.0096, 0.9384], ["O", 0.6969, 0.5238, 0.6885], ["O", 0.9746, 0.7642, 0.7143], ["Ho", 0.1332, 0.6449, 0.9348], ["O", 0.1933, 0.1788, 0.7368], ["O", 0.5109, 0.5174, 0.961], ["O", 0.8718, 0.5145, 0.9134], ["O", 0.0305, 0.0491, 0.9646], ["O", 0.2983, 0.9376, 0.7377], ["Al", 0.2341, 0.2636, 0.7039], ["O", 0.5845, 0.9968, 0.6872], ["O", 0.143, 0.9889, 0.9219], ["O", 0.7746, 0.7085, 0.9082], ["O", 0.9174, 0.0002, 0.7564], ["O", 0.1292, 0.7604, 0.8881], ["Ho", 0.5186, 0.5208, 0.7869], ["O", 0.9448, 0.5725, 0.7567], ["Ho", 0.9786, 0.6431, 0.8005], ["O", 0.8544, 0.0005, 0.9032], ["O", 0.3138, 0.6591, 0.6302], ["O", 0.0077, 0.5121, 0.694], ["O", 0.5844, 0.7549, 0.6951], ["Ho", 0.0272, 0.2379, 0.8905], ["O", 0.4225, 0.9155, 0.811], ["Ho", 0.6745, 0.5274, 0.9347], ["O", 0.8396, 0.6821, 0.9623], ["Ho", 0.6701, 0.1635, 0.6543], ["Al", 0.1591, 0.9398, 0.8876], ["Al", 0.5528, 0.363, 0.7004], ["O", 0.4832, 0.4942, 0.8974], ["O", 0.8365, 0.6805, 0.6341], ["O", 0.8548, 0.2385, 0.9248], ["O", 0.5008, 0.9695, 0.9078], ["Ho", 0.5342, 0.6309, 0.8578], ["O", 0.7169, 0.8816, 0.96], ["O", 0.6624, 0.2668, 0.8176], ["Ho", 0.3705, 0.2856, 0.8751], ["Ho", 0.6886, 0.023, 0.9314], ["O", 0.2647, 0.856, 0.6777], ["O", 0.6323, 0.8284, 0.6343], ["O", 0.1895, 0.6337, 0.8134], ["Al", 0.9701, 0.347, 0.7079], ["O", 0.4944, 0.5043, 0.6347], ["O", 0.9964, 0.3692, 0.8622], ["O", 0.0148, 0.9126, 0.8676], ["O", 0.9894, 0.4786, 0.9619], ["Ho", 0.2971, 0.9862, 0.7815], ["Ho", 0.9751, 0.1483, 0.6612], ["Al", 0.1851, 0.1631, 0.9452], ["Ho", 0.0887, 0.077, 0.8223], ["O", 0.3836, 0.7312, 0.8566], ["O", 0.4693, 0.0098, 0.6325], ["O", 0.4098, 0.3954, 0.7038], ["O", 0.1948, 0.2433, 0.8542], ["O", 0.0123, 0.5147, 0.6317], ["O", 0.7001, 0.3538, 0.6342], ["Ho", 0.8893, 0.6695, 0.8782], ["Ho", 0.1645, 0.7202, 0.7158], ["O", 0.6481, 0.0589, 0.8413], ["O", 0.1178, 0.3284, 0.6962], ["O", 0.474, 0.6572, 0.8121], ["O", 0.1924, 0.0055, 0.619], ["O", 0.92, 0.0819, 0.8489], ["Ho", 0.1475, 0.5833, 0.8637], ["Ho", 0.8654, 0.5289, 0.6587], ["O", 0.1623, 0.1134, 0.6819], ["O", 0.2779, 0.1682, 0.7934], ["O", 0.8527, 0.5482, 0.8411], ["O", 0.2534, 0.6292, 0.7465], ["Al", 0.5948, 0.0803, 0.8051], ["O", 0.2042, 0.8339, 0.961], ["Ho", 0.6513, 0.6675, 0.6575], ["O", 0.3143, 0.4281, 0.7659], ["Al", 0.2093, 0.2454, 0.7708], ["O", 0.2214, 0.2592, 0.9123], ["O", 0.5411, 0.0333, 0.9629], ["O", 0.4957, 0.1964, 0.6853], ["Al", 0.8607, 0.9321, 0.8695], ["O", 0.684, 0.0133, 0.7357], ["Al", 0.6879, 0.432, 0.8256], ["Ho", 0.7849, 0.6011, 0.7334], ["O", 0.3072, 0.642, 0.9588], ["O", 0.9373, 0.4163, 0.8001], ["O", 0.9266, 0.2884, 0.7438], ["Al", 0.6898, 0.9349, 0.7035], ["O", 0.8584, 0.9778, 0.6922], ["O", 0.8533, 0.2393, 0.6824], ["O", 0.6062, 0.6242, 0.7487], ["O", 0.759, 0.123, 0.7882], ["Al", 0.8478, 0.3819, 0.9381], ["Ho", 0.8957, 0.8735, 0.9381], ["Ho", 0.4615, 0.9603, 0.8641], ["O", 0.1966, 0.3205, 0.9623], ["Al", 0.8354, 0.0978, 0.7574], ["O", 0.0739, 0.2396, 0.7932], ["Ho", 0.1678, 0.497, 0.6573], ["Ho", 0.7579, 0.3342, 0.7702], ["O", 0.7185, 0.508, 0.7909], ["Ho", 0.334, 0.4864, 0.933], ["O", 0.543, 0.4424, 0.8395], ["O", 0.3051, 0.6383, 0.6898], ["O", 0.3358, 0.1669, 0.9608], ["O", 0.1893, 0.524, 0.9047]]}, "structure_after_r2scan": {"lattice_angstrom": [[9.567, 5.524, 0.0], [-9.567, 5.524, 0.0], [0.0, 0.0, 47.308]], "sites_fractional": [["Ga", 0.9963, 0.5016, 0.5933], ["Ga", 0.1667, 0.8471, 0.5915], ["Ga", 0.0016, 0.9967, 0.5879], ["Ga", 0.1584, 0.3299, 0.5948], ["Ga", 0.3262, 0.6624, 0.5926], ["Ga", 0.3168, 0.1487, 0.5912], ["Ga", 0.4899, 0.4936, 0.5964], ["Ga", 0.6556, 0.8278, 0.5963], ["Ga", 0.4925, 0.9957, 0.5934], ["Ga", 0.6642, 0.3321, 0.5954], ["Ga", 0.8245, 0.6628, 0.5951], ["Ga", 0.83, 0.1625, 0.593], ["N", 0.1619, 0.6728, 0.5801], ["N", 0.3355, 0.9978, 0.5763], ["N", 0.162, 0.1682, 0.5784], ["N", 0.3257, 0.4938, 0.58], ["N", 0.4948, 0.831, 0.5799], ["N", 0.4906, 0.3238, 0.5822], ["N", 0.6588, 0.6625, 0.5809], ["N", 0.8294, 0.9924, 0.5804], ["N", 0.6623, 0.164, 0.5806], ["N", 0.8273, 0.4989, 0.5802], ["N", 0.991, 0.8255, 0.579], ["N", 0.9946, 0.3326, 0.5797], ["Ga", 0.1663, 0.6675, 0.5387], ["Ga", 0.3346, 0.9997, 0.5365], ["Ga", 0.1672, 0.1688, 0.5372], ["Ga", 0.3328, 0.4988, 0.539], ["Ga", 0.4996, 0.8332, 0.5388], ["Ga", 0.4996, 0.3329, 0.5396], ["Ga", 0.6654, 0.6663, 0.5396], ["Ga", 0.8311, 0.9983, 0.5384], ["Ga", 0.6655, 0.1666, 0.539], ["Ga", 0.8324, 0.4999, 0.539], ["Ga", 0.9982, 0.8304, 0.5375], ["Ga", 0.9997, 0.3335, 0.5387], ["N", 0.0, 0.5, 0.5247], ["N", 0.1667, 0.8333, 0.5247], ["N", 0.0, 0.0, 0.5247], ["N", 0.1667, 0.3333, 0.5247], ["N", 0.3333, 0.6667, 0.5247], ["N", 0.3333, 0.1667, 0.5247], ["N", 0.5, 0.5, 0.5247], ["N", 0.6667, 0.8333, 0.5247], ["N", 0.5, 0.0, 0.5247], ["N", 0.6667, 0.3333, 0.5247], ["N", 0.8333, 0.6667, 0.5247], ["N", 0.8333, 0.1667, 0.5247], ["Ga", 0.0, 0.5, 0.4833], ["Ga", 0.1667, 0.8333, 0.4833], ["Ga", 0.0, 0.0, 0.4833], ["Ga", 0.1667, 0.3333, 0.4833], ["Ga", 0.3333, 0.6667, 0.4833], ["Ga", 0.3333, 0.1667, 0.4833], ["Ga", 0.5, 0.5, 0.4833], ["Ga", 0.6667, 0.8333, 0.4833], ["Ga", 0.5, 0.0, 0.4833], ["Ga", 0.6667, 0.3333, 0.4833], ["Ga", 0.8333, 0.6667, 0.4833], ["Ga", 0.8333, 0.1667, 0.4833], ["N", 0.1667, 0.6667, 0.4697], ["N", 0.3333, 1.0, 0.4697], ["N", 0.1667, 0.1667, 0.4697], ["N", 0.3333, 0.5, 0.4697], ["N", 0.5, 0.8333, 0.4697], ["N", 0.5, 0.3333, 0.4697], ["N", 0.6667, 0.6667, 0.4697], ["N", 0.8333, 1.0, 0.4697], ["N", 0.6667, 0.1667, 0.4697], ["N", 0.8333, 0.5, 0.4697], ["N", 0.0, 0.8333, 0.4697], ["N", 1.0, 0.3333, 0.4697], ["Ga", 0.1667, 0.6667, 0.4284], ["Ga", 0.3333, 1.0, 0.4284], ["Ga", 0.1667, 0.1667, 0.4284], ["Ga", 0.3333, 0.5, 0.4284], ["Ga", 0.5, 0.8333, 0.4284], ["Ga", 0.5, 0.3333, 0.4284], ["Ga", 0.6667, 0.6667, 0.4284], ["Ga", 0.8333, 1.0, 0.4284], ["Ga", 0.6667, 0.1667, 0.4284], ["Ga", 0.8333, 0.5, 0.4284], ["Ga", 0.0, 0.8333, 0.4284], ["Ga", 1.0, 0.3333, 0.4284], ["N", 0.0, 0.5, 0.4149], ["N", 0.1667, 0.8333, 0.4149], ["N", 0.0, 0.0, 0.4149], ["N", 0.1667, 0.3333, 0.4149], ["N", 0.3333, 0.6667, 0.4149], ["N", 0.3333, 0.1667, 0.4149], ["N", 0.5, 0.5, 0.4149], ["N", 0.6667, 0.8333, 0.4149], ["N", 0.5, 0.0, 0.4149], ["N", 0.6667, 0.3333, 0.4149], ["N", 0.8333, 0.6667, 0.4149], ["N", 0.8333, 0.1667, 0.4149], ["Ga", 0.0, 0.5, 0.3735], ["Ga", 0.1667, 0.8333, 0.3735], ["Ga", 0.0, 0.0, 0.3735], ["Ga", 0.1667, 0.3333, 0.3735], ["Ga", 0.3333, 0.6667, 0.3735], ["Ga", 0.3333, 0.1667, 0.3735], ["Ga", 0.5, 0.5, 0.3735], ["Ga", 0.6667, 0.8333, 0.3735], ["Ga", 0.5, 0.0, 0.3735], ["Ga", 0.6667, 0.3333, 0.3735], ["Ga", 0.8333, 0.6667, 0.3735], ["Ga", 0.8333, 0.1667, 0.3735], ["N", 0.1667, 0.6667, 0.36], ["N", 0.3333, 1.0, 0.36], ["N", 0.1667, 0.1667, 0.36], ["N", 0.3333, 0.5, 0.36], ["N", 0.5, 0.8333, 0.36], ["N", 0.5, 0.3333, 0.36], ["N", 0.6667, 0.6667, 0.36], ["N", 0.8333, 1.0, 0.36], ["N", 0.6667, 0.1667, 0.36], ["N", 0.8333, 0.5, 0.36], ["N", 0.0, 0.8333, 0.36], ["N", 1.0, 0.3333, 0.36], ["H", 0.3333, 1.0, 0.3384], ["H", 0.1667, 0.1667, 0.3384], ["H", 0.3333, 0.5, 0.3384], ["H", 0.5, 0.8333, 0.3384], ["H", 0.6667, 0.6667, 0.3384], ["H", 0.6667, 0.1667, 0.3384], ["H", 0.8333, 0.5, 0.3384], ["H", 0.0, 0.8333, 0.3384], ["H", 1.0, 0.3333, 0.3384], ["Ga", 0.9993, 0.4974, 0.9999], ["Ga", 0.1727, 0.8327, 0.999], ["Ga", 0.0086, 0.0066, 0.002], ["Ga", 0.1744, 0.3316, 0.9994], ["Ga", 0.3317, 0.662, 0.9969], ["Ga", 0.3385, 0.1681, 0.9996], ["Ga", 0.5024, 0.5028, 0.9988], ["Ga", 0.6711, 0.8347, 0.9975], ["Ga", 0.506, 0.0006, 0.9997], ["Ga", 0.6715, 0.3363, 0.9975], ["Ga", 0.8363, 0.6684, 0.0001], ["Ga", 0.8379, 0.1666, 0.0071], ["N", 0.167, 0.6636, 0.0129], ["N", 0.3386, 0.0007, 0.0131], ["N", 0.1754, 0.1691, 0.0151], ["N", 0.336, 0.501, 0.0133], ["N", 0.5013, 0.8302, 0.0117], ["N", 0.5057, 0.3352, 0.0122], ["N", 0.6693, 0.6698, 0.0132], ["N", 0.8362, 0.9992, 0.0145], ["N", 0.6718, 0.1709, 0.0135], ["N", 0.8351, 0.5002, 0.0134], ["N", 0.0064, 0.8356, 0.0129], ["N", 0.0065, 0.3337, 0.0133], ["Ga", 0.1675, 0.6667, 0.0542], ["Ga", 0.3334, 0.0001, 0.0544], ["Ga", 0.1686, 0.1676, 0.0554], ["Ga", 0.3342, 0.5008, 0.0542], ["Ga", 0.4997, 0.8318, 0.0536], ["Ga", 0.5007, 0.3339, 0.0539], ["Ga", 0.6665, 0.667, 0.0543], ["Ga", 0.8329, 0.9976, 0.0558], ["Ga", 0.6654, 0.1676, 0.0553], ["Ga", 0.8331, 0.4999, 0.0545], ["Ga", 0.0012, 0.833, 0.0545], ["Ga", 0.0031, 0.3354, 0.0554], ["N", 0.0, 0.5, 0.0684], ["N", 0.1667, 0.8333, 0.0684], ["N", 0.0, 0.0, 0.0684], ["N", 0.1667, 0.3333, 0.0684], ["N", 0.3333, 0.6667, 0.0684], ["N", 0.3333, 0.1667, 0.0684], ["N", 0.5, 0.5, 0.0684], ["N", 0.6667, 0.8333, 0.0684], ["N", 0.5, 0.0, 0.0684], ["N", 0.6667, 0.3333, 0.0684], ["N", 0.8333, 0.6667, 0.0684], ["N", 0.8333, 0.1667, 0.0684], ["Ga", 0.0, 0.5, 0.1098], ["Ga", 0.1667, 0.8333, 0.1098], ["Ga", 0.0, 0.0, 0.1098], ["Ga", 0.1667, 0.3333, 0.1098], ["Ga", 0.3333, 0.6667, 0.1098], ["Ga", 0.3333, 0.1667, 0.1098], ["Ga", 0.5, 0.5, 0.1098], ["Ga", 0.6667, 0.8333, 0.1098], ["Ga", 0.5, 0.0, 0.1098], ["Ga", 0.6667, 0.3333, 0.1098], ["Ga", 0.8333, 0.6667, 0.1098], ["Ga", 0.8333, 0.1667, 0.1098], ["N", 0.1667, 0.6667, 0.1233], ["N", 0.3333, 1.0, 0.1233], ["N", 0.1667, 0.1667, 0.1233], ["N", 0.3333, 0.5, 0.1233], ["N", 0.5, 0.8333, 0.1233], ["N", 0.5, 0.3333, 0.1233], ["N", 0.6667, 0.6667, 0.1233], ["N", 0.8333, 1.0, 0.1233], ["N", 0.6667, 0.1667, 0.1233], ["N", 0.8333, 0.5, 0.1233], ["N", 0.0, 0.8333, 0.1233], ["N", 1.0, 0.3333, 0.1233], ["Ga", 0.1667, 0.6667, 0.1647], ["Ga", 0.3333, 1.0, 0.1647], ["Ga", 0.1667, 0.1667, 0.1647], ["Ga", 0.3333, 0.5, 0.1647], ["Ga", 0.5, 0.8333, 0.1647], ["Ga", 0.5, 0.3333, 0.1647], ["Ga", 0.6667, 0.6667, 0.1647], ["Ga", 0.8333, 1.0, 0.1647], ["Ga", 0.6667, 0.1667, 0.1647], ["Ga", 0.8333, 0.5, 0.1647], ["Ga", 0.0, 0.8333, 0.1647], ["Ga", 1.0, 0.3333, 0.1647], ["N", 0.0, 0.5, 0.1782], ["N", 0.1667, 0.8333, 0.1782], ["N", 0.0, 0.0, 0.1782], ["N", 0.1667, 0.3333, 0.1782], ["N", 0.3333, 0.6667, 0.1782], ["N", 0.3333, 0.1667, 0.1782], ["N", 0.5, 0.5, 0.1782], ["N", 0.6667, 0.8333, 0.1782], ["N", 0.5, 0.0, 0.1782], ["N", 0.6667, 0.3333, 0.1782], ["N", 0.8333, 0.6667, 0.1782], ["N", 0.8333, 0.1667, 0.1782], ["Ga", 0.0, 0.5, 0.2196], ["Ga", 0.1667, 0.8333, 0.2196], ["Ga", 0.0, 0.0, 0.2196], ["Ga", 0.1667, 0.3333, 0.2196], ["Ga", 0.3333, 0.6667, 0.2196], ["Ga", 0.3333, 0.1667, 0.2196], ["Ga", 0.5, 0.5, 0.2196], ["Ga", 0.6667, 0.8333, 0.2196], ["Ga", 0.5, 0.0, 0.2196], ["Ga", 0.6667, 0.3333, 0.2196], ["Ga", 0.8333, 0.6667, 0.2196], ["Ga", 0.8333, 0.1667, 0.2196], ["N", 0.1667, 0.6667, 0.2331], ["N", 0.3333, 1.0, 0.2331], ["N", 0.1667, 0.1667, 0.2331], ["N", 0.3333, 0.5, 0.2331], ["N", 0.5, 0.8333, 0.2331], ["N", 0.5, 0.3333, 0.2331], ["N", 0.6667, 0.6667, 0.2331], ["N", 0.8333, 1.0, 0.2331], ["N", 0.6667, 0.1667, 0.2331], ["N", 0.8333, 0.5, 0.2331], ["N", 0.0, 0.8333, 0.2331], ["N", 1.0, 0.3333, 0.2331], ["H", 0.3333, 1.0, 0.2547], ["H", 0.1667, 0.1667, 0.2547], ["H", 0.3333, 0.5, 0.2547], ["H", 0.5, 0.8333, 0.2547], ["H", 0.6667, 0.6667, 0.2547], ["H", 0.6667, 0.1667, 0.2547], ["H", 0.8333, 0.5, 0.2547], ["H", 0.0, 0.8333, 0.2547], ["H", 1.0, 0.3333, 0.2547], ["O", 0.0777, 0.8458, 0.8043], ["Ho", 0.286, 0.0226, 0.6604], ["Ho", 0.3921, 0.5662, 0.7231], ["Ho", 0.8458, 0.2107, 0.8291], ["Ho", 0.4237, 0.7951, 0.6614], ["O", 0.8081, 0.122, 0.6306], ["O", 0.621, 0.3223, 0.7313], ["O", 0.7264, 0.7466, 0.8544], ["Ho", 0.1042, 0.4312, 0.7758], ["O", 0.5141, 0.0963, 0.7725], ["O", 0.122, 0.2961, 0.633], ["Ho", 0.5026, 0.0586, 0.7255], ["O", 0.3212, 0.0415, 0.8783], ["O", 0.6897, 0.351, 0.9582], ["Ho", 0.9932, 0.9465, 0.7184], ["Al", 0.3544, 0.7097, 0.8172], ["Ho", 0.3566, 0.9976, 0.9369], ["O", 0.6795, 0.5024, 0.6883], ["O", 0.9568, 0.7387, 0.7136], ["Ho", 0.1334, 0.6347, 0.9348], ["O", 0.1725, 0.1494, 0.7354], ["O", 0.5038, 0.5099, 0.9602], ["O", 0.8519, 0.496, 0.9118], ["O", 0.0229, 0.0387, 0.9641], ["O", 0.2867, 0.9086, 0.7376], ["Al", 0.2142, 0.2385, 0.7031], ["O", 0.5683, 0.9785, 0.687], ["O", 0.1275, 0.9734, 0.9214], ["O", 0.7675, 0.699, 0.9074], ["O", 0.8941, 0.972, 0.754], ["O", 0.1156, 0.7418, 0.8876], ["Ho", 0.5006, 0.4962, 0.7856], ["O", 0.9163, 0.5419, 0.7572], ["Ho", 0.9598, 0.6138, 0.8005], ["O", 0.8421, 0.9854, 0.902], ["O", 0.3012, 0.6402, 0.6303], ["O", 0.991, 0.4915, 0.6936], ["O", 0.5638, 0.7345, 0.695], ["Ho", 0.0229, 0.2057, 0.8864], ["O", 0.4054, 0.8891, 0.8105], ["Ho", 0.6684, 0.5208, 0.9344], ["O", 0.8315, 0.6763, 0.9617], ["Ho", 0.655, 0.1474, 0.655], ["Al", 0.1443, 0.921, 0.8874], ["Al", 0.5351, 0.3417, 0.7003], ["O", 0.4717, 0.4759, 0.8967], ["O", 0.8265, 0.6692, 0.6346], ["O", 0.8339, 0.2224, 0.926], ["O", 0.4849, 0.943, 0.9074], ["Ho", 0.5173, 0.6059, 0.8569], ["O", 0.7117, 0.8763, 0.9597], ["O", 0.6463, 0.2433, 0.8176], ["Ho", 0.3613, 0.2651, 0.8751], ["Ho", 0.6762, 0.0096, 0.9306], ["O", 0.2465, 0.834, 0.6766], ["O", 0.6205, 0.8125, 0.6344], ["O", 0.1713, 0.6066, 0.8127], ["Al", 0.9551, 0.3279, 0.7083], ["O", 0.4916, 0.4941, 0.6344], ["O", 0.9954, 0.3466, 0.861], ["O", 0.9993, 0.8915, 0.8671], ["O", 0.9816, 0.4736, 0.961], ["Ho", 0.2805, 0.9566, 0.7812], ["Ho", 0.9575, 0.1321, 0.6615], ["Al", 0.1769, 0.1513, 0.9448], ["Ho", 0.0698, 0.0482, 0.8208], ["O", 0.3662, 0.7056, 0.8558], ["O", 0.4582, 0.9945, 0.6325], ["O", 0.3897, 0.3713, 0.703], ["O", 0.1799, 0.2064, 0.8542], ["O", 0.0018, 0.5079, 0.6319], ["O", 0.6936, 0.3405, 0.6344], ["Ho", 0.8761, 0.6506, 0.8776], ["Ho", 0.1506, 0.698, 0.7148], ["O", 0.6276, 0.0352, 0.8418], ["O", 0.1017, 0.3085, 0.6958], ["O", 0.4542, 0.6284, 0.8114], ["O", 0.1884, 0.0, 0.619], ["O", 0.9033, 0.0576, 0.8476], ["Ho", 0.1337, 0.5636, 0.8642], ["Ho", 0.852, 0.5156, 0.6591], ["O", 0.1417, 0.0899, 0.6806], ["O", 0.2569, 0.1347, 0.792], ["O", 0.833, 0.5246, 0.8408], ["O", 0.2245, 0.5908, 0.745], ["Al", 0.5765, 0.0559, 0.8051], ["O", 0.2015, 0.825, 0.9603], ["Ho", 0.6421, 0.6558, 0.658], ["O", 0.2975, 0.3993, 0.765], ["Al", 0.1929, 0.2164, 0.7696], ["O", 0.2137, 0.2454, 0.9116], ["O", 0.531, 0.0251, 0.9617], ["O", 0.4792, 0.1757, 0.6849], ["Al", 0.8421, 0.9072, 0.8688], ["O", 0.6671, 0.9953, 0.7354], ["Al", 0.6674, 0.4075, 0.8256], ["Ho", 0.7674, 0.5755, 0.733], ["O", 0.3002, 0.6283, 0.9586], ["O", 0.9194, 0.3895, 0.8001], ["O", 0.9112, 0.2669, 0.7441], ["Al", 0.6721, 0.9147, 0.7035], ["O", 0.8381, 0.9535, 0.6906], ["O", 0.8376, 0.2185, 0.6829], ["O", 0.5848, 0.5943, 0.7472], ["O", 0.7431, 0.0995, 0.7886], ["Al", 0.8363, 0.3717, 0.9378], ["Ho", 0.8858, 0.865, 0.9373], ["Ho", 0.4409, 0.9323, 0.8642], ["O", 0.1922, 0.3104, 0.9618], ["Al", 0.8183, 0.075, 0.7574], ["O", 0.0576, 0.2095, 0.7918], ["Ho", 0.1502, 0.481, 0.6573], ["Ho", 0.74, 0.3108, 0.7705], ["O", 0.6951, 0.4791, 0.7908], ["Ho", 0.3257, 0.4718, 0.932], ["O", 0.5226, 0.4162, 0.84], ["O", 0.2882, 0.6204, 0.6896], ["O", 0.3273, 0.1532, 0.96], ["O", 0.1878, 0.5189, 0.9045]]}, "definitions": "The barrier for holes is the channel's valence edge less the insulator's, and that for electrons is the insulator's conduction edge less the channel's. By our own rule, the glass's valence edge passes over one filled level for every 20 anions, which in oxides usually puts it 0.2 to 0.7 eV under the highest, and with nitrogen can put it further. Its conduction edge passes over up to as many empty levels that are spread over fewer than ten atoms.", "run_times": ["r²SCAN and HSE06 on the channel's crystal in our DFT code (4 atoms): 11 s on 16 vCPUs (Intel Xeon).", "melt, quench and vibrations of the glass with PET-MAD, 6 runs (100 atoms): 816 to 1,020 s each on 4 vCPUs (Intel Xeon).", "r²SCAN relaxation of the glass in our DFT code, 6 runs (100 atoms): 86 to 405 s each on 16 vCPUs (AMD EPYC).", "levels of the glass in our DFT code, once with HSE06 and twice with dielectric-dependent PBE0, 6 runs (100 atoms): 172 to 600 s each on 16 vCPUs (AMD EPYC, Intel Xeon).", "melt and quench of the insulator on the channel with PET-MAD, 10 runs (287 atoms): 659 to 1,986 s each on 16 vCPUs (AMD EPYC, Intel Xeon).", "r²SCAN relaxation of the stack in our DFT code, 10 runs (377 atoms): 459 to 1,254 s each on 16 vCPUs (AMD EPYC, Intel Xeon)."]}